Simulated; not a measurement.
{"formula": "Zr3SnO8", "space_group": "P-43m", "property": "surface energy and band edges", "of": {"face": "(1 1 1)", "terminations": ["O, with 3 O at 0.33 Å beneath it as cut", "3 O, with O at 0.46 Å beneath it as cut"]}, "method": {"name": "r²SCAN on a slab, with HSE06 for the band edges that are marked so", "program": "dft", "known_error": "In our tests on ten faces, ionisation energies were on average 0.4 eV off in HSE06 and 0.8 in r²SCAN, and up to 1.1 and 1.7 too low (MgO), and seven faces' affinities 0.3 and 0.4 eV off on average, and up to 0.9 and 1.2; the surface energy is untested."}, "notes": ["The band edges are the crystal's own, and leave out the face's states in the gap, which either side may hold.", "The cut breaks 13.2 Zr–O (2.13 to 2.32 Å) and 4.4 Sn–O (1.97 to 2.57 Å) bonds per nm², for the two new faces together.", "The slab's two sides differ, so its energy and stress are their means, and any pair of numbers is in the order of the terminations.", "The slab is bare and stoichiometric. A learned potential (PET-OMat) chose its cut and starting positions, from which r²SCAN relaxed it, with its middle held. A reconstruction may have been missed.", "The values leave out spin–orbit coupling.", "The remaining notes are on the crystal's structure and ground state.", "The gap in r²SCAN is typically 20 to 30% too narrow, by our tests."], "values": {"mean_surface_energy_J_per_m2": 1.27, "ionisation_energy_eV": [7.57, 7.27], "electron_affinity_eV": [2.94, 2.64], "ionisation_energy_hse06_eV": [8.26, 7.97], "electron_affinity_hse06_eV": [2.48, 2.2], "filled_surface_states_above_valence_top_eV": 0.77, "empty_surface_states_below_conduction_bottom_eV": 1.65, "mean_tensile_surface_stress_averaged_over_directions_N_per_m": 5.6, "outer_atoms_move_out_from_slab_middle_A": [{"O": -0.04}, {"O": -0.04}]}, "structure": {"cell": {"a": 5.128}, "sites": [["Zr", "3c", 0, 0.5, 0.5], ["Sn", "1a", 0, 0, 0], ["O", "4e", 0.2219, 0.2219, 0.2219], ["O", "4e", 0.711, 0.711, 0.711]], "relaxed_in": "r²SCAN", "starting_structure": "a calculated one from the Alexandria database", "slab": {"atoms": 72, "thickness_A": 17.8, "surface_cell": {"a": 7.25, "b": 7.25, "gamma": 60.0}}}, "ground_state": {"method": "r²SCAN", "program": "dft", "energy_above_hull_meV_per_atom": 48, "magnetic_order": "none"}, "run_times": {"this_property": ["The learned potential PET-OMat, first guess at the structure, which DFT may not use (12 atoms): 9 s on 4 vCPUs (AMD EPYC).", "The learned potential PET-OMat, screening and relaxations of candidate slabs, 3 runs (at most 128 atoms): from 3.1 min (1 face) to 5.2 min (9 faces) on 16 vCPUs, summing to 12 min.", "r²SCAN single point, 8 runs: from 4 s (12 atoms, 81 k-points) to 98 s (96 atoms, 9 k-points, cell with vacuum) on 4 vCPUs, summing to 4.7 min.", "r²SCAN relaxation in a fixed cell, 2 runs (9 k-points, cell with vacuum): 78 s (48 atoms, 5 steps) and 1.7 min (72 atoms, 6 steps) on 4 vCPUs (Intel Xeon).", "r²SCAN single point with band energies, 3 runs (cell with vacuum): from 12 s (36 atoms, 16 k-points, bands at 24 k-points) to 51 s (96 atoms, 9 k-points, bands at 16 k-points) on 16 vCPUs, summing to 90 s.", "HSE06 single point with band energies (12 atoms, 54 k-points, bands at 2 k-points): 15 s on 16 vCPUs (Intel Xeon).", "r²SCAN single point with band energies (12 atoms, 54 k-points, bands at 1 k-point): 5 s on 4 vCPUs (Intel Xeon 6975P-C).", "r²SCAN single point, 5 runs (cell with vacuum): from 19 s (48 atoms, 4 k-points) to 91 s (60 atoms, 9 k-points) on 4 vCPUs (Intel Xeon), summing to 3.3 min.", "r²SCAN single point, 2 runs (cell with vacuum): 9 s (60 atoms, 4 k-points) and 44 s (96 atoms, 9 k-points) on 16 vCPUs.", "HSE06 single point, 3 runs (cell with vacuum): from 30 s (24 atoms, 9 k-points) to 37 s (60 atoms, 4 k-points) on 16 vCPUs, summing to 98 s.", "r²SCAN relaxation in a fixed cell, 2 runs (cell with vacuum): 19 s (24 atoms, 16 k-points, 5 steps) and 1.9 min (60 atoms, 6 k-points, 7 steps) on 4 vCPUs (AMD EPYC).", "r²SCAN relaxation in a fixed cell, 2 runs (cell with vacuum): 13 s (36 atoms, 16 k-points, 6 steps) and 67 s (96 atoms, 6 k-points, 7 steps) on 16 vCPUs (Intel Xeon).", "Together these used 5.5 vCPU-hours.", "These runs were for 3 cuts of its faces together."]}}